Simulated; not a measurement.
{"film": "amorphous In₂O₃", "guest": "Cs", "method": "Plane-wave PAW DFT in our DFT code, at Γ, in fixed periodic cells with one added atom of the guest. Many starts were proposed by a learned potential, and r²SCAN found every structure here, with a cutoff of 330 eV, coarse grids and a held total spin. Energies are single points at those structures, with a free spin and the program's search for lower electronic states, in r²SCAN, r²SCAN+rVV10 and PBEsol at 570 eV, and in HSE06 and DD-PBE0 at 510 eV. (The cutoffs are smooth, and the program's warnings quote their upper ends, 10% higher.) Another method may prefer another site, spin or path than r²SCAN's. DD-PBE0 is PBE0 with 1/ε∞ of exact exchange, here 0.23. A full shell with a wide gap was tested for a magnetic state only in r²SCAN. There is no spin–orbit coupling, and no thermal or zero-point term. A cell's highest filled and lowest empty Kohn–Sham levels are given where they lie at the guest, shifted for its images, which can put them outside the gap.", "cells": "The film is modelled by 6 periodic cells, with no surface, which were chosen from 8 for a low energy and a wide gap. First the learned potential PET-MAD-S 1.6 quenched them from the melt at a median rate of about 60 K/ps, with springs to keep hot anions from pairing. r²SCAN, in an earlier build of our DFT code, then aged each by keeping whichever of over 100 local disturbances lowered it, and r²SCAN+rVV10 relaxed it to zero stress. This record uses 2 of them.", "check_against_measurements": "We found no measured energy of solution or charge level to check these against. Ten ions' bonds in silica, two silicate glasses and As₂Se₃ were a mean of 3.7% from those in X-ray absorption, and mostly too long, which missed our mark of 3%. The measured ions have compensating charges nearby, which these lack, and six are in a glass of another composition.", "known_errors": "Cells scatter by a median 0.14 eV, and in 10 trials another seed's first search moved the stablest energy by a mean of 0.15 eV (each about 6% of a typical one), and at worst by 0.65 eV. In cells four times as large, 9 energies at charge +1 moved by a mean of 0.02 eV (about 1%), 16 at +2 by 0.10 eV (2%), and 10 at higher charges by 0.25 eV (5%), and at worst by 0.53 eV. About a tenth of charged sites have a potential that is centred away from the guest, and can be further off. VASP's r²SCAN, at the same structures, differed from 21 energies of solution by a mean of 0.04 eV (1.5%). A search twice as hard found a site over 0.1 eV lower for 16 of 81 charges, and ended that much higher for 3. Real films have rarer and deeper sites, and other defects, than a few small cells do, and their density may differ.", "film_alone": {"atoms_in_a_cell": {"In": 42, "O": 63}, "density_g_per_cm3": 7.13, "r²SCAN_permittivity_at_Γ_as_a_median_of_three_cells": {"static": 15.25, "optical": 4.4}, "gap_at_Γ_eV": {"r²SCAN": 1.14, "r²SCAN+rVV10": 1.1, "PBEsol": 0.56, "HSE06": 2.1, "DD-PBE0": 2.64}}, "definitions": "An energy of solution is that of moving one atom from its own crystal (bcc Cs, relaxed in each semilocal method on a dense mesh), or from the vacuum, to the lowest site found in a cell. Any electrons go to or from the middle of that method's gap. A real contact sets another Fermi level, and each eV higher adds the charge × 1 eV, so a negative energy needn't mean that the metal dissolves. A charge is the whole cell's, and needn't be the guest's oxidation state. Its images are corrected by Kumagai and Oba's scheme. Charges from 0 to +1 were tried. A learned potential relaxed over 100 starts in a cell, in its voids and its bonds, and at each charge r²SCAN relaxed the lowest few and some others. The guest replaces no atom, so a slow reaction with the film could end lower. A charge has values only if r²SCAN leaves no loose electron, hole or spin in the film in at least half of the cells, though the film's own bonds may take up or give a pair of electrons. A level under 0 or over the gap lies in a band. Two of the film's atoms count as bonded up to 0.33 Å over their covalent radii's sum, unless both are Si, Ge, B or P and they share two or more N, O or C neighbours. A bond is listed as broken or made only if their distance also changes by over 0.5 Å, and a metal's contacts with metals, Si or Ge aren't listed.", "stablest_charge_at_mid-gap": {"r²SCAN": "+1", "r²SCAN+rVV10": "+1", "PBEsol": "+1", "HSE06": "+1", "DD-PBE0": "+1"}, "its_mean_energy_of_solution_eV": {"from_its_crystal": {"r²SCAN+rVV10": -0.6, "PBEsol": -0.5}, "from_the_free_atom": {"r²SCAN+rVV10": -1.37, "PBEsol": -1.28, "HSE06": -0.82, "DD-PBE0": -0.81}}, "references'_moments_μB": {"the_free_atom": 1.0}, "methods_agree_on": {"the_sign_from_its_crystal": true, "the_sign_from_the_free_atom": true}, "by_charge": {"+1": {"mean_from_its_crystal_eV": {"r²SCAN+rVV10": -0.6, "PBEsol": -0.5}, "mean_from_the_free_atom_eV": {"r²SCAN+rVV10": -1.37, "PBEsol": -1.28, "HSE06": -0.82, "DD-PBE0": -0.81}, "r²SCAN_lowest_sites": {"cell 1": {"from_its_crystal_eV": 0.68, "charge_correction_in_that_eV": 0.21, "film's_bonds_changed": {"broken": {"In–O": 14}, "made": {"In–O": 13}}, "neighbours_Å": "O 2.65, O 2.77, O 2.77, O 2.81, O 2.86, O 2.99, O 3.09, In 3.16, O 3.19, O 3.42, O 3.61", "guest's_Bader_charge_e": 0.8, "cell's_moment_μB": 0, "atoms_within_3.6_Å_of_the_guest_xyz": "O 0.06 2.64 -0.14; O 0.28 -2.50 -1.16; O 1.35 0.66 -2.33; O -1.95 0.90 1.82; O 0.82 -1.44 2.33; O -2.60 -1.00 -1.08; O 0.75 1.33 2.69; In 0.16 -2.97 1.05; O -1.78 -2.20 1.47; In 2.14 -1.30 -2.01; In -3.32 0.42 0.24; In -0.73 2.84 1.73; In -0.64 -0.29 3.35; In 1.78 2.64 -1.25; O 3.19 -1.21 -0.22"}, "cell 2": {"charge_correction_in_that_eV": 0.17, "film's_bonds_changed": {"broken": {"In–O": 11}, "made": {"In–O": 13}}, "neighbours_Å": "O 2.68, O 2.70, O 2.77, O 2.79, O 2.95, O 2.99, In 3.12, O 3.21, O 3.44, O 3.48, O 3.49", "guest's_Bader_charge_e": 0.81, "cell's_moment_μB": 0, "atoms_within_3.6_Å_of_the_guest_xyz": "O -1.02 -2.47 0.25; O -0.58 1.68 -2.03; O -1.76 1.95 0.89; O -0.96 -0.12 2.61; O 2.47 0.61 -1.48; O 2.57 0.52 1.42; In 2.26 2.14 -0.17; O -1.02 -1.24 -2.77; In 0.70 -3.09 -0.70; O 1.06 2.98 1.36; In 1.32 1.20 2.98; O 2.46 -2.43 0.43; O 1.77 -2.06 -2.19; In -1.60 -2.13 2.32"}}}}, "charges_with_no_value": {"0": "In r²SCAN an electron lies in the film, away from the guest, in most or all of the cells."}, "run_times": ["the guest's starting places, by geometry alone, 2 runs: 5 s each on 4 vCPUs (AMD EPYC 9755).", "relaxations with a learned potential, and not DFT, 8 runs (106 atoms): 7 to 34 s each on one shared H100.", "relaxations at each charge, in r²SCAN at the searches' cutoff, in our DFT code, 2 runs (106 atoms): 32 to 36 s each on one H100.", "single points in r²SCAN, then r²SCAN+rVV10, then PBEsol, with the search for lower states, in our DFT code, 4 runs (105 to 106 atoms): 98 to 175 s each on 8 vCPUs (AMD EPYC, AMD EPYC 9755).", "single points in HSE06, then DD-PBE0, with the search for lower states, in our DFT code, 2 runs (105 atoms): 24 to 28 s each on one H200.", "single points in HSE06, then DD-PBE0, with the search for lower states, in our DFT code, 2 runs (106 atoms): 30 to 36 s each on one H100.", "relaxations of the film with the guest taken out, in r²SCAN at the searches' cutoff, in our DFT code, 2 runs (105 atoms): 89 to 257 s each on 4 vCPUs (AMD EPYC 9755).", "single points in r²SCAN, with the search for lower states, in our DFT code, 2 runs (105 atoms): 67 to 74 s each on 8 vCPUs (AMD EPYC 9755).", "relaxations at each charge, in r²SCAN at the searches' cutoff, in our DFT code: 2 s on 4 vCPUs (AMD EPYC 9755).", "the free atom in r²SCAN, in our DFT code (1 atoms): 30 s on 8 vCPUs (AMD EPYC).", "the free atom in r²SCAN+rVV10, in our DFT code (1 atoms): 37 s on 8 vCPUs (AMD EPYC).", "the free atom in PBEsol, in our DFT code (1 atoms): 22 s on 8 vCPUs (AMD EPYC).", "the free atom in HSE06, in our DFT code (1 atoms): 32 s on 8 vCPUs (AMD EPYC).", "the free atom in DD-PBE0, in our DFT code (1 atoms): 49 s on 8 vCPUs (AMD EPYC 9755).", "the guest's own crystal, relaxed in r²SCAN, in our DFT code (1 atoms): 26 s on 8 vCPUs (AMD EPYC).", "the guest's own crystal, relaxed in r²SCAN+rVV10, in our DFT code (1 atoms): 19 s on 8 vCPUs (AMD EPYC).", "the guest's own crystal, relaxed in PBEsol, in our DFT code (1 atoms): 12 s on 8 vCPUs (AMD EPYC)."]}